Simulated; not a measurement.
{"material": "amorphous Si₅₈C₄₂ at 2.380 g/cm³", "family": "covalent amorphous films", "design": {"base": "Si", "second": "C", "second_percent": 42, "third": null, "third_percent": 0, "fourth": null, "fourth_percent": 0, "packing": 94}, "nominal_atomic_percent": {"C": 42.0, "Si": 58.0}, "method": "One cell of this glass, which learned potentials quenched from the melt and DFT then relaxed. One cell's values scatter about the glass's. Springs hindered gas molecules from forming while it was hot, and where there is Si they also hinder any O from bonding to C or H. The density is an input. So fast a quench leaves far more dangling bonds than a real film has, and the composition may really crystallise or unmix. VASP then calculated the cells in r²SCAN+rVV10 at one k-point, without spin. A cell counts as relaxed if no force is over 0.15 eV/Å. A learned potential proposes how the ions follow a strain or a field, and directions in which it slides are pinned. That can leave one cell's modulus a fifth too high. The moduli are Voigt's averages, an upper bound. Neighbours are counted within 0.4 Å of the sum of their covalent radii but not across four-membered rings, and their means are over the atoms other than hydrogen. The mean bond length averages each kind of bond's median, and leaves out bonds to hydrogen. The formation energy is from the elements' crystals and molecules, whose runs had their own cutoff and k-meshes, with no correction. The electrons' responses are plain r²SCAN's. The spectrum is of independent electrons on a finer mesh, with the empty bands raised by HSE06's shift. The index is at 633 nm, from ε∞ in a finite field, with that spectrum's dispersion. A defect's absorption can pull a cell's index below √ε∞.", "check_against_measurements": {"summary": "Against measurements on deposited films, at their measured densities, this method's mean error, and its root-mean-square error in a change, were: Young's modulus 15% high and 31% (9 cases, and 4 with no value); index 31% high and 76% (10 cases, and 7 with no value); dielectric constant κ 4% low and 23% (13 cases, and 1 with no value). Over amorphous materials of all sorts, they were 1% high and 2% for 50 bond lengths, and 1% high and 13% for 53 coordination numbers. The index did no better than predicting no change. No formation energy or thermal conductivity was compared.", "properties": {"Young's modulus": {"bar": "missed, with an error in a change of 31%, against a bar of 22% and 143% for predicting no change", "least_change_taken_as_resolved": "37%"}, "dielectric constant κ": {"bar": "missed, with an error in a change of 23%, against a bar of 15% and 40% for predicting no change", "least_change_taken_as_resolved": "27%"}, "mean bond length": {"bar": "missed, with an error in a change of 2.7% among films, against a bar of 2% and 22% for predicting no change", "least_change_taken_as_resolved": "4%"}, "mean coordination number": {"bar": "missed, with an error in a change of 13% (15% among films), against a bar of 10% and 69% for predicting no change", "least_change_taken_as_resolved": "17%"}}, "failed": {"refractive index": "an error in a change of 76%, against a bar of 3.5% and 18% for predicting no change"}}, "atoms_in_the_cell": {"C": 42, "Si": 58}, "density_g_per_cm3": 2.38, "youngs_modulus_gpa": 172.291, "mean_coordination": 3.82, "mean_bond_length_angstrom": 2.003, "formation_energy_ev_per_atom": 0.318, "pressure_gpa": -9.953, "bulk_modulus_gpa": 78.151, "shear_modulus_gpa": 76.062, "hse06_gap_between_levels_at_gamma_ev": 0.534, "failures": ["It gave no response to a field. Its gap in r²SCAN is under 0.25 eV, which is too narrow for a finite field."], "structure_from_the_learned_potential": {"cubic_cell_side_angstrom": 11.418, "positions_angstrom": {"C": [[3.881, 10.81, 8.305], [1.217, 3.083, 2.608], [6.535, 0.892, 9.435], [7.691, 5.223, 0.347], [9.986, 1.139, 2.234], [2.238, 0.084, 2.029], [4.326, 0.047, 11.414], [5.485, 4.159, 4.787], [6.536, 6.686, 9.188], [10.477, 3.919, 0.78], [10.443, 5.64, 9.984], [4.349, 5.263, 7.509], [0.648, 0.163, 4.524], [3.301, 8.641, 2.037], [9.398, 6.497, 2.383], [3.753, 2.534, 1.129], [9.104, 5.08, 7.25], [7.998, 3.658, 9.582], [0.97, 1.644, 11.243], [8.692, 10.251, 7.976], [9.17, 0.1, 5.088], [6.423, 9.647, 9.553], [6.996, 1.595, 3.738], [5.305, 3.908, 10.344], [6.245, 11.201, 6.474], [8.046, 1.841, 6.948], [3.749, 1.552, 4.169], [3.693, 5.475, 2.108], [1.901, 1.32, 6.641], [3.148, 10.062, 5.355], [7.756, 8.589, 4.106], [6.982, 2.152, 0.82], [6.34, 7.829, 1.228], [4.874, 7.354, 4.034], [4.759, 2.264, 7.317], [5.176, 10.3, 3.025], [0.289, 3.446, 8.101], [7.037, 6.282, 6.103], [5.599, 8.532, 6.802], [2.913, 2.43, 9.375], [8.627, 8.09, 11.132], [7.933, 10.617, 1.695]], "Si": [[8.872, 9.955, 0.186], [1.119, 2.928, 9.696], [9.133, 7.134, 4.036], [6.798, 8.099, 10.502], [4.63, 7.253, 2.082], [6.339, 7.739, 5.201], [8.078, 6.863, 1.13], [0.446, 4.72, 11.127], [5.305, 0.756, 3.328], [6.796, 9.36, 2.485], [2.943, 9.096, 8.56], [4.579, 4.16, 0.945], [10.569, 4.774, 8.304], [0.025, 3.388, 4.156], [6.845, 3.957, 1.538], [10.05, 10.637, 2.082], [9.809, 7.408, 9.857], [7.973, 3.588, 7.672], [4.923, 7.137, 8.076], [6.77, 2.469, 10.405], [9.436, 0.296, 6.948], [6.868, 9.731, 7.59], [2.998, 4.753, 6.104], [4.216, 5.514, 4.095], [3.773, 10.436, 1.58], [8.496, 5.284, 5.391], [9.555, 8.536, 7.784], [5.237, 1.366, 1.111], [9.292, 9.781, 4.39], [9.168, 4.444, 10.912], [1.173, 3.166, 6.488], [2.696, 1.905, 2.565], [2.48, 0.453, 5.033], [6.334, 1.271, 7.612], [10.556, 5.09, 2.37], [0.96, 10.497, 3.002], [6.735, 5.065, 10.129], [3.996, 9.08, 3.896], [3.246, 1.209, 7.939], [11.312, 2.337, 1.329], [5.994, 4.798, 6.526], [7.517, 0.852, 5.366], [0.464, 0.046, 6.503], [7.875, 10.87, 9.642], [4.276, 2.872, 5.482], [4.629, 10.212, 6.594], [3.01, 1.668, 11.092], [7.045, 3.576, 3.897], [4.327, 3.635, 8.72], [1.629, 9.36, 6.469], [5.15, 10.997, 9.781], [1.256, 11.242, 0.288], [10.786, 8.373, 5.671], [1.633, 8.173, 2.666], [10.478, 1.171, 4.103], [8.012, 1.081, 2.067], [1.662, 4.99, 1.911], [7.957, 6.624, 7.717]]}}, "structure_relaxed_by_dft": {"cubic_cell_side_angstrom": 11.418, "positions_angstrom": {"C": [[3.868, 10.823, 8.329], [1.222, 3.083, 2.615], [6.542, 0.892, 9.436], [7.701, 5.219, 0.35], [10.007, 1.115, 2.178], [2.3, 0.08, 2.042], [4.303, 0.059, 11.405], [5.494, 4.162, 4.782], [6.56, 6.68, 9.185], [10.498, 3.924, 0.754], [10.423, 5.651, 9.968], [4.363, 5.239, 7.51], [0.652, 0.168, 4.521], [3.273, 8.632, 1.999], [9.407, 6.498, 2.382], [3.776, 2.537, 1.135], [9.102, 5.081, 7.232], [8.014, 3.656, 9.577], [1.017, 1.631, 11.25], [8.681, 10.26, 7.96], [9.157, 0.098, 5.023], [6.439, 9.653, 9.561], [6.974, 1.6, 3.725], [5.319, 3.907, 10.351], [6.223, 11.191, 6.472], [8.053, 1.824, 6.933], [3.75, 1.556, 4.181], [3.686, 5.465, 2.112], [1.892, 1.334, 6.656], [3.111, 10.046, 5.394], [7.759, 8.586, 4.078], [6.987, 2.164, 0.825], [6.321, 7.802, 1.211], [4.88, 7.339, 4.033], [4.772, 2.269, 7.31], [5.125, 10.263, 3.069], [0.279, 3.432, 8.092], [7.058, 6.282, 6.08], [5.599, 8.523, 6.819], [2.931, 2.436, 9.387], [8.644, 8.1, 11.153], [7.653, 10.662, 1.58]], "Si": [[8.798, 9.984, 0.287], [1.119, 2.916, 9.688], [9.123, 7.118, 4.042], [6.795, 8.094, 10.519], [4.626, 7.245, 2.072], [6.354, 7.752, 5.194], [8.081, 6.861, 1.131], [0.46, 4.728, 11.106], [5.289, 0.73, 3.344], [6.721, 9.371, 2.439], [2.89, 9.169, 8.633], [4.592, 4.16, 0.941], [10.554, 4.756, 8.302], [0.019, 3.394, 4.168], [6.857, 3.961, 1.535], [10.355, 10.66, 1.855], [9.839, 7.441, 9.877], [7.986, 3.573, 7.666], [4.941, 7.088, 8.085], [6.776, 2.471, 10.41], [9.423, 0.289, 6.908], [6.857, 9.746, 7.601], [2.971, 4.765, 6.116], [4.215, 5.498, 4.105], [3.799, 10.429, 1.585], [8.528, 5.261, 5.361], [9.55, 8.556, 7.789], [5.253, 1.334, 1.112], [9.286, 9.797, 4.316], [9.179, 4.444, 10.923], [1.161, 3.176, 6.466], [2.716, 1.922, 2.564], [2.477, 0.469, 5.049], [6.337, 1.263, 7.613], [10.609, 5.124, 2.336], [1.022, 10.497, 3.027], [6.75, 5.054, 10.131], [3.962, 9.039, 3.941], [3.247, 1.227, 7.948], [11.323, 2.352, 1.33], [6.013, 4.796, 6.521], [7.504, 0.852, 5.338], [0.451, 0.078, 6.491], [7.893, 10.871, 9.664], [4.268, 2.884, 5.484], [4.608, 10.199, 6.62], [3.011, 1.659, 11.112], [7.057, 3.57, 3.903], [4.338, 3.627, 8.728], [1.577, 9.391, 6.515], [5.163, 11.003, 9.8], [1.128, 11.265, 0.482], [10.767, 8.364, 5.645], [1.682, 8.181, 2.811], [10.48, 1.178, 4.05], [7.981, 1.021, 2.036], [1.658, 4.988, 1.896], [7.95, 6.618, 7.699]]}}, "run_times": ["melt and quenches on learned NEPs in LAMMPS, and an anneal on PET-MAD-S 1.6, 6 runs (100 atoms): 2,795 to 4,989 s each on 4 vCPUs (AMD EPYC, Intel Xeon).", "r²SCAN+rVV10 relaxation in VASP, 6 runs (100 atoms): 282 to 886 s each on 16 vCPUs (AMD EPYC, Intel Xeon).", "r²SCAN response to a field in VASP, with no result, 2 runs: 85 to 86 s each on 16 vCPUs (AMD EPYC).", "r²SCAN+rVV10 elastic constants in VASP, 6 runs (100 atoms): 726 to 980 s each on 16 vCPUs (AMD EPYC, Intel Xeon).", "HSE06 levels in VASP, 4 runs (100 atoms): 106 to 663 s each on 16 vCPUs (AMD EPYC).", "r²SCAN optical spectrum in VASP, 4 runs (100 atoms): 287 to 755 s each on 16 vCPUs (AMD EPYC, Intel Xeon).", "r²SCAN response to a field in VASP, 2 runs (100 atoms): 2,360 to 3,613 s each on 16 vCPUs (AMD EPYC).", "r²SCAN+rVV10 force constants in VASP, 2 runs (100 atoms): 511 to 527 s each on 16 vCPUs (Intel Xeon)."]}